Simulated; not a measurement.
{"formula": "CaMg2Bi2", "space_group": "P-3m1", "property": "the gap and the moments in a hybrid functional", "method": {"name": "a hybrid functional, starting from the crystal as relaxed in r²SCAN+rVV10", "program": "dft", "settings": {"hybrid": "r2SCANh"}, "run_in": "r²SCANh", "as_run": ["The DFT code calculated the crystal as relaxed in r²SCAN+rVV10, with no atom moved, in r²SCANh, which has 10% exact exchange at every range, with the rest of exchange and correlation from r²SCAN."], "in_general": "Bands and any moments are made self-consistent in the hybrid from the ground state's magnetic order, with atoms held and without spin–orbit coupling. The less a crystal screens, the more exact exchange it needs. In our tests against 125 nonmagnetic solids' measured gaps, HSE06 was mostly nearer where PBE0 gave under 5 eV, which averaged 0.5 too wide. PBE0 was nearer above. Beyond 6.5 eV both fell short. The DFT code gives the levels and the moments, and our own scripts find the band edges among them.", "caveats": ["Spin–orbit coupling, which is left out, may narrow or close this gap. In our tests on 266 insulators with bismuth, pooled over methods from PBE and r²SCAN to hybrids and G₀W₀, it took 0.45 eV off the gap in the median, and up to 1.7."]}, "notes": ["The DFT code calculated the crystal as relaxed in r²SCAN+rVV10, with no atom moved, in r²SCANh, which has 10% exact exchange at every range, with the rest of exchange and correlation from r²SCAN."], "values": {"band_gap_by_r²SCANh_in_eV": 1.46}, "structure": {"cell": {"a": 4.735, "c": 7.652}, "sites": [["Ca", "1a", 0, 0, 0], ["Mg", "2d", "1/3", "2/3", 0.3715], ["Bi", "2d", "1/3", "2/3", 0.7591]], "relaxed_in": "r²SCAN+rVV10", "starting_structure": "a measured one from the Crystallography Open Database"}, "notes_on_the_results": {"notes": ["Band gap (r²SCANh): 1.46 eV, indirect, from Γ to M. The least direct gap is 1.51 eV, at Γ. Spin–orbit coupling, which is left out, may narrow or close this gap. In our tests on 266 insulators with bismuth, pooled over methods from PBE and r²SCAN to hybrids and G₀W₀, it took 0.45 eV off the gap in the median, and up to 1.7. r²SCAN+rVV10's own gap is 1.05 eV, and its least direct gap is 1.15 eV."]}, "run_times": {"this_calculation": ["r²SCANh single point (5 atoms, 144 k-points): 23 s on 16 vCPUs (AMD EPYC)."]}}